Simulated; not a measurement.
{"formula": "TiNiPd2Pt2", "space_group": "Pmc2_1", "property": "Bader charges", "method": {"name": "r²SCAN, with Bader's analysis of the density", "program": "our DFT code", "known_error": "In our tests on over 100 crystals, our DFT code's and VASP's mean charges of an element differed by 0.01 e in the median, and by about 0.3 e at most, in perchlorates, where our DFT code's match a calculation with all the electrons."}, "notes": ["Sites are numbered by element in the order of the structure's list, and are given only where an element's atoms differ by 0.05 e or more.", "A Bader charge is not an oxidation state: in a salt it's usually smaller, and in an alloy it also counts how the atoms share the space.", "Our own script averages the atoms' charges, and gives any maximum of the density on a bond between two like atoms of a non-metal or metalloid to those atoms.", "Electrons between the atoms, as in an electride, count as an atom's unless the density has a maximum there.", "The values leave out spin–orbit coupling."], "caution": "The crystal's structure or ground state is in some doubt; see the notes after the results.", "values": {"mean_charges_e": {"Ti": 1.64, "Ni": 0.03, "Pd": -0.16, "Pt": -0.67}, "charges_of_unlike_sites_e": {"Pd1": -0.1, "Pd2": -0.22, "Pt1": -0.78, "Pt2": -0.57}, "mean_basin_volumes_Å3": {"Ti": 8.8, "Ni": 11.4, "Pd": 15.0, "Pt": 17.8}}, "structure": {"cell": {"a": 3.806, "b": 8.2, "c": 5.495}, "sites": [["Ti", "2a", 0, 0.1663, 0], ["Ni", "2b", 0.5, 0.0001, 0.2492], ["Pd", "2a", 0, 0.4952, 0.9956], ["Pd", "2b", 0.5, 0.3217, 0.7464], ["Pt", "2a", 0, 0.1427, 0.4995], ["Pt", "2b", 0.5, 0.3175, 0.2426]], "relaxed_in": "r²SCAN", "starting_structure": "a calculated one from the Alexandria database"}, "ground_state": {"method": "r²SCAN", "program": "our DFT code", "energy_above_hull_meV_per_atom": 19, "magnetic_order": "ferromagnetic", "kind_of_order_is_decided_in_this_method": false}, "notes_on_the_results": {"notes": ["The remaining notes are on the crystal's structure and ground state.", "The magnetic order is undecided, since the lowest states are too close to rank with confidence. DFT often gives a metal weak moments that the real one lacks, so this one's may not be real."]}, "run_times": {"this_property": ["Our DFT code, r²SCAN single point with Bader charges (12 atoms, 672 k-points, spin-polarised): 1.9 min on 16 vCPUs (AMD EPYC)."]}}